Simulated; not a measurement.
{"material": "amorphous SiO₂/largely crystalline HfO₂ with an oxide layer of 75% Ac and 25% Mg", "family": "dipole layers between amorphous silica and largely crystalline hafnia", "design": {"dopant": "Mg", "codopant": "Ac", "share": 75}, "added_cations_1e14_per_cm2": {"Ac": 5.44, "Mg": 1.81}, "method": "Learned potentials made this structure. NEP89 quenched the two films, and PET-MAD relaxed them, and then, with every mass set to 25 u, melted the middle of the stack at 5000 K, held it at 3200 K for 4.5 ps, cooled it to 1400 K in 9 ps and then to 100 K, and relaxed it. r²SCAN at 500 eV (PAW, Γ point, dipole correction) then relaxed it for up to 12 steps, towards 0.12 eV/Å. Atoms tagged 0 stayed where the potentials put them, and those tagged 2 moved as one body. The undoped stacks' and crystalline oxides' values were calculated beforehand in the DFT code, with the same PAW files. A threshold shift is the vacuum step of a blank, which is the same stack with a layer of HfO₂, less this stack's.", "check_against_measurements": "This method missed its check: for six elements, differences between mean shifts were 0.32 V off, where 0.25 was allowed and predicting no change gives 0.44. That supports a large change's direction, and not its size. The other quantities are unchecked. No measured shift was compared for Ac.", "limits": "There is no silicon channel, gate metal or fixed charge, and the layer was put at the interface by hand. The potentials have no explicit long-range electrostatics. PET-MAD's energies favour large dipoles more than r²SCAN's do, so it probably exaggerates differences between layers. The slab's free faces can set its gap. The melt's height is fixed by an assumed volume for each oxide, which the added thickness mostly repeats.", "note": "This is one small glass. Its step scatters from glass to glass by 0.6 to 1.2 V, depending on the layer, so only the mean of many is a prediction. A state's shares are as the DFT code divides it among the atoms, and another division would give other shares.", "zero_of_the_shifts": "The blank only adds HfO₂ to HfO₂, which should shift nothing, yet its vacuum step lies 0.26 ± 0.05 V from that of the stack with no layer, for an unknown cause. So the zero of these shifts is unsure by about that much, and those from the blank were mostly more negative than the measured ones.", "threshold_shift_of_all_cells_V": {"mean": -0.437, "standard_error": 0.076, "cells": 127, "mean_from_the_stack_with_no_layer": -0.168}, "r2SCAN": {"vacuum_step_hafnia_less_silica_eV": -0.758, "slab_gap_eV": 3.83, "highest_filled_state_shares": {"Si": 0.01, "O": 0.92, "Hf": 0.01, "Ac": 0.05, "Mg": 0.01}, "lowest_empty_state_shares": {"Si": 0.0, "O": 0.47, "Hf": 0.52, "Ac": 0.0, "Mg": 0.0}, "threshold_shift_V": -0.715, "largest_force_left_eV_per_angstrom": 0.08, "dopants": {"Ac": {"effective_coordination_number": 4.81, "oxygen_bond_angstrom": 2.496, "share_of_its_oxygens_on_Si": 0.31, "share_of_its_oxygens_on_Hf": 0.77}, "Mg": {"effective_coordination_number": 3.83, "oxygen_bond_angstrom": 1.981, "share_of_its_oxygens_on_Si": 0.71, "share_of_its_oxygens_on_Hf": 0.14}}, "Si_O_Si_bridges": 42, "oxygens_on_one_Si": 12, "O_O_bonds": 0}, "structure_from_the_learned_potentials": {"cell_angstrom": [10.5, 10.5, 29.0], "elements": "Si Si O O O O O Si O O Si O O O Si O O O Si O O Si Si O O O O Si O O O O Si O Si O Si O Si O O O O O Si O Si Si Si O O Si Si O O O O O O Si O O O O O Si O Si Si O Si O O O O Hf O Hf Hf Hf O O O O O O Hf Hf Hf O O O Hf Hf Hf O O O O O Hf O O O O Hf Hf O O Hf O Hf O O O Hf Hf O O O Hf Hf O O Hf O Hf Hf O Hf O Hf O O O O O O O O O O O O Ac Ac O O Ac Mg O O O O Mg O Ac O Ac O O O Ac", "tags": "0001110101000000110010010001101100011110110111111000000001011011000101102221221221121121121221121121222211112222121212121211112221221111111122221111111111111111111", "positions_angstrom": [[7.484, 8.54, 5.973], [7.099, 0.85, 5.961], [1.597, 6.34, 5.63], [6.078, 2.017, 11.493], [3.905, 3.969, 9.722], [8.194, 10.297, 11.606], [4.735, 9.194, 8.639], [0.508, 9.482, 13.056], [6.748, 2.186, 5.095], [9.786, 2.046, 11.023], [2.865, 2.581, 6.098], [6.34, 3.605, 7.205], [8.898, 7.745, 6.019], [1.711, 3.65, 5.661], [1.023, 4.974, 6.272], [5.766, 0.5, 6.861], [4.211, 6.415, 10.423], [7.748, 6.343, 13.578], [5.43, 6.338, 5.736], [4.28, 2.982, 5.457], [3.983, 1.374, 9.959], [6.027, 9.98, 8.111], [9.657, 0.68, 7.791], [10.143, 4.498, 9.726], [5.428, 6.012, 7.351], [2.886, 7.628, 7.587], [1.308, 4.886, 7.874], [4.942, 4.96, 10.431], [1.459, 6.266, 10.14], [9.919, 5.189, 6.08], [6.402, 0.357, 9.438], [2.576, 7.242, 12.294], [6.574, 5.019, 7.988], [10.076, 2.051, 8.586], [5.82, 3.424, 5.664], [1.665, 2.722, 10.052], [5.372, 0.79, 10.662], [9.338, 10.327, 16.742], [2.737, 7.076, 10.72], [6.456, 7.503, 5.306], [10.367, 8.034, 12.985], [0.655, 7.75, 18.711], [7.07, 8.876, 7.521], [0.439, 5.096, 17.35], [6.115, 3.217, 12.597], [5.325, 4.501, 11.93], [8.536, 4.931, 13.625], [9.09, 9.409, 15.445], [9.464, 0.347, 10.833], [3.097, 2.569, 7.697], [2.08, 8.963, 5.501], [1.762, 10.338, 6.331], [2.645, 7.499, 5.982], [8.332, 1.097, 6.981], [2.472, 10.2, 7.775], [7.482, 9.965, 5.161], [10.321, 6.966, 8.031], [2.687, 8.562, 10.02], [4.007, 6.961, 5.293], [0.5, 5.722, 8.982], [2.02, 9.801, 13.477], [2.395, 1.121, 5.577], [9.486, 10.341, 9.227], [5.018, 10.04, 11.619], [0.201, 0.15, 6.661], [9.241, 6.435, 6.909], [7.943, 5.784, 7.601], [0.04, 2.901, 9.827], [3.154, 8.936, 8.509], [0.283, 10.366, 11.692], [3.149, 2.611, 9.318], [5.884, 4.93, 5.008], [5.544, 4.256, 21.975], [5.546, 7.757, 21.968], [8.071, 0.763, 22.169], [0.907, 0.516, 16.226], [8.068, 7.761, 22.166], [4.287, 0.756, 23.552], [4.301, 10.461, 20.371], [9.537, 4.259, 23.564], [2.817, 7.754, 22.159], [2.726, 1.063, 15.533], [1.452, 2.488, 20.395], [0.297, 0.77, 21.971], [9.679, 3.217, 18.965], [1.819, 5.952, 20.389], [4.289, 4.255, 23.558], [2.477, 4.812, 16.57], [0.637, 0.605, 19.861], [5.577, 2.509, 23.932], [4.581, 1.379, 19.222], [0.293, 4.257, 21.981], [9.537, 7.76, 23.553], [4.34, 2.352, 15.601], [8.124, 4.424, 19.748], [3.138, 2.502, 23.987], [0.008, 2.365, 15.654], [7.818, 2.316, 17.041], [0.329, 9.511, 23.915], [4.406, 6.329, 19.521], [1.706, 9.507, 22.448], [0.295, 7.756, 21.971], [2.821, 0.76, 22.162], [3.138, 9.505, 23.973], [4.425, 3.96, 16.814], [9.604, 7.811, 19.947], [0.801, 4.322, 19.587], [4.126, 8.885, 19.139], [8.388, 6.015, 23.986], [9.541, 0.761, 23.556], [5.548, 0.767, 21.973], [1.701, 2.507, 22.461], [1.585, 6.222, 15.186], [5.577, 9.508, 23.92], [2.563, 3.612, 14.948], [6.953, 6.009, 22.458], [9.251, 3.552, 16.864], [8.069, 4.26, 22.178], [2.452, 4.053, 18.467], [3.139, 6.01, 23.984], [2.722, 7.402, 19.319], [6.956, 9.511, 22.456], [9.584, 9.88, 19.875], [5.328, 2.752, 13.931], [5.982, 7.67, 19.448], [5.307, 0.812, 16.45], [4.286, 7.754, 23.548], [1.701, 6.004, 22.46], [8.39, 9.51, 23.984], [0.786, 7.289, 16.683], [0.328, 6.012, 23.932], [6.953, 2.511, 22.463], [2.055, 9.734, 20.341], [7.65, 3.718, 12.928], [7.838, 4.905, 17.847], [10.135, 10.186, 14.377], [6.858, 5.925, 20.344], [6.985, 2.804, 20.227], [9.681, 5.72, 20.044], [6.276, 9.592, 20.272], [8.389, 2.509, 23.992], [5.577, 6.008, 23.924], [0.329, 2.506, 23.935], [2.818, 4.256, 22.175], [7.379, 6.645, 16.236], [7.202, 0.507, 18.13], [4.927, 8.566, 13.997], [2.767, 6.784, 17.406], [6.952, 8.616, 12.71], [3.577, 9.05, 12.642], [1.15, 1.007, 18.043], [8.632, 4.621, 15.244], [7.58, 9.21, 14.964], [1.571, 9.09, 16.356], [0.961, 6.515, 13.314], [9.518, 7.853, 15.867], [4.651, 3.872, 19.482], [5.812, 7.945, 17.429], [0.88, 2.778, 13.557], [10.129, 4.849, 13.135], [6.334, 4.958, 9.576], [7.995, 7.813, 18.837], [4.105, 9.214, 16.063]]}, "structure_after_r2SCAN": {"cell_angstrom": [10.5, 10.5, 29.0], "elements": "Si Si O O O O O Si O O Si O O O Si O O O Si O O Si Si O O O O Si O O O O Si O Si O Si O Si O O O O O Si O Si Si Si O O Si Si O O O O O O Si O O O O O Si O Si Si O Si O O O O Hf O Hf Hf Hf O O O O O O Hf Hf Hf O O O Hf Hf Hf O O O O O Hf O O O O Hf Hf O O Hf O Hf O O O Hf Hf O O O Hf Hf O O Hf O Hf Hf O Hf O Hf O O O O O O O O O O O O Ac Ac O O Ac Mg O O O O Mg O Ac O Ac O O O Ac", "tags": "0001110101000000110010010001101100011110110111111000000001011011000101102221221221121121121221121121222211112222121212121211112221221111111122221111111111111111111", "positions_angstrom": [[7.484, 8.54, 5.973], [7.099, 0.85, 5.961], [1.597, 6.34, 5.63], [6.073, 2.119, 11.35], [3.905, 3.996, 9.696], [8.214, 10.451, 11.558], [4.735, 9.194, 8.639], [0.582, 9.546, 12.886], [6.748, 2.186, 5.095], [9.769, 2.127, 10.991], [2.865, 2.581, 6.098], [6.34, 3.605, 7.205], [8.898, 7.745, 6.019], [1.711, 3.65, 5.661], [1.023, 4.974, 6.272], [5.766, 0.5, 6.861], [4.224, 6.446, 10.32], [7.825, 6.398, 13.257], [5.43, 6.338, 5.736], [4.28, 2.982, 5.457], [3.954, 1.392, 9.938], [6.027, 9.98, 8.111], [9.657, 0.68, 7.791], [10.097, 4.531, 9.672], [5.428, 6.012, 7.351], [2.886, 7.628, 7.587], [1.308, 4.886, 7.874], [4.94, 4.991, 10.405], [1.473, 6.246, 10.119], [9.919, 5.189, 6.08], [6.402, 0.39, 9.396], [2.632, 7.197, 12.246], [6.574, 5.019, 7.988], [10.076, 2.051, 8.586], [5.82, 3.424, 5.664], [1.655, 2.788, 10.026], [5.374, 0.844, 10.618], [9.395, 10.474, 16.52], [2.75, 7.07, 10.68], [6.456, 7.503, 5.306], [10.406, 8.12, 12.74], [0.643, 7.992, 18.472], [7.07, 8.876, 7.521], [0.467, 5.299, 17.152], [6.169, 3.277, 12.49], [5.299, 4.561, 11.908], [8.61, 4.989, 13.385], [9.134, 9.541, 15.233], [9.491, 0.435, 10.788], [3.097, 2.569, 7.697], [2.08, 8.963, 5.501], [1.762, 10.338, 6.331], [2.645, 7.499, 5.982], [8.332, 1.097, 6.981], [2.472, 10.2, 7.775], [7.482, 9.965, 5.161], [10.321, 6.966, 8.031], [2.667, 8.566, 10.003], [4.007, 6.961, 5.293], [0.496, 5.73, 8.974], [2.103, 9.8, 13.293], [2.395, 1.121, 5.577], [9.489, 10.336, 9.196], [5.034, 10.095, 11.562], [0.201, 0.15, 6.661], [9.241, 6.435, 6.909], [7.943, 5.784, 7.601], [0.025, 2.948, 9.801], [3.154, 8.936, 8.509], [0.363, 10.477, 11.548], [3.142, 2.64, 9.312], [5.884, 4.93, 5.008], [5.514, 4.555, 21.717], [5.516, 8.056, 21.711], [8.041, 1.062, 21.911], [0.92, 0.688, 16.037], [8.038, 8.06, 21.908], [4.257, 1.055, 23.294], [4.266, 10.748, 20.11], [9.507, 4.558, 23.306], [2.787, 8.052, 21.902], [2.709, 1.241, 15.245], [1.448, 2.78, 20.154], [0.266, 1.068, 21.713], [9.686, 3.444, 18.752], [1.802, 6.224, 20.142], [4.258, 4.553, 23.3], [2.529, 5.017, 16.34], [0.617, 0.927, 19.607], [5.547, 2.807, 23.674], [4.525, 1.664, 18.99], [0.263, 4.556, 21.723], [9.507, 8.059, 23.295], [4.352, 2.496, 15.45], [8.136, 4.688, 19.488], [3.108, 2.801, 23.729], [0.039, 2.529, 15.442], [7.881, 2.462, 16.768], [0.299, 9.81, 23.657], [4.381, 6.622, 19.346], [1.675, 9.806, 22.19], [0.265, 8.054, 21.713], [2.791, 1.059, 21.904], [3.108, 9.803, 23.715], [4.469, 4.166, 16.599], [9.588, 8.097, 19.69], [0.806, 4.605, 19.301], [4.097, 9.169, 18.866], [8.357, 6.314, 23.728], [9.51, 1.06, 23.298], [5.518, 1.066, 21.715], [1.671, 2.806, 22.203], [1.596, 6.376, 14.994], [5.547, 9.807, 23.662], [2.652, 3.797, 14.736], [6.923, 6.308, 22.2], [9.271, 3.717, 16.629], [8.039, 4.559, 21.92], [2.476, 4.288, 18.237], [3.109, 6.308, 23.726], [2.716, 7.675, 19.081], [6.926, 9.81, 22.198], [9.585, 10.174, 19.626], [5.438, 2.784, 13.83], [5.967, 7.937, 19.195], [5.287, 0.963, 16.296], [4.256, 8.053, 23.29], [1.671, 6.303, 22.202], [8.36, 9.809, 23.726], [0.789, 7.453, 16.473], [0.298, 6.31, 23.674], [6.923, 2.81, 22.205], [2.021, 10.043, 20.097], [7.705, 3.772, 12.72], [7.837, 5.102, 17.587], [10.21, 10.28, 14.171], [6.857, 6.202, 20.083], [6.993, 3.078, 20.015], [9.668, 6.006, 19.775], [6.244, 9.869, 20.034], [8.359, 2.808, 23.734], [5.547, 6.307, 23.666], [0.299, 2.805, 23.677], [2.788, 4.555, 21.917], [7.302, 6.787, 15.878], [7.281, 0.616, 17.882], [5.005, 8.473, 13.884], [2.791, 7.001, 17.189], [7.003, 8.658, 12.522], [3.656, 8.992, 12.559], [1.222, 1.266, 17.812], [8.65, 4.767, 15.011], [7.622, 9.362, 14.764], [1.564, 9.265, 16.159], [0.927, 6.563, 13.162], [9.531, 7.983, 15.645], [4.687, 4.155, 19.237], [5.787, 8.068, 17.195], [1.036, 2.79, 13.349], [10.192, 4.885, 12.913], [6.347, 4.975, 9.57], [7.978, 8.153, 18.607], [4.081, 9.354, 15.879]]}, "run_times": ["melt and quench of 2 cells with the learned potential PET-MAD, 64 runs (163 atoms): 2,132 to 4,833 s each on 4 vCPUs (AMD EPYC, Intel Xeon).", "r²SCAN relaxation, 127 runs (163 atoms): 269 to 2,180 s each on 16 vCPUs (AMD EPYC, Intel Xeon).", "HSE06 single point, 4 runs (163 atoms): 701 to 1,604 s each on 16 vCPUs (AMD EPYC, Intel Xeon)."]}